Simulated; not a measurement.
{"molecule": "RuCpMe(CO)", "what": "The cross section and rate for the ionisation of carbonyl(cyclopentadienyl)(methyl)ruthenium by electrons, with its polarisability, in the gas", "formula": "C7H8ORu", "ligands": {"Cp": "cyclopentadienyl", "Me": "methyl", "CO": "carbonyl"}, "about": "Each species is calculated as one molecule in vacuum, in its lowest form found. Molecules are chosen to fill series, and some have never been made.", "series": ["The ions of MCpMe(CO), in the gas", "The ions of RuCp(CO)X, in the gas", "The ions of RuCpMe(CO)ₙ, in the gas"], "method": {"structure": "The lowest form found of the neutral, a singlet, from starts that the learned potential OrbMol-v2 proposed. It was relaxed in ωB97X-D3(BJ), in PySCF.", "cross_section": "The binary-encounter-Bethe (BEB) model of Kim and Rudd (Phys. Rev. A 50, 3954), a formula with no fitted constant, on the binding and kinetic energies of Hartree–Fock orbitals from PySCF 2.15.1. Those are in def2-TZVP. The level with the largest share (48%) of the orbital that ωB97X-D3(BJ)'s ion lacks is moved to ωB97M-V's vertical ionisation energy, as is any that lies above that, and the others keep Hartree–Fock's energies, which are often too deep. The rates depend strongly on those levels, so they're rougher than the peak. It's the total over all the ions that a collision gives, but leaves out excitation followed by autoionisation. Orbitals of like energies are listed together. Atoms beyond Ne have that basis uncontracted, and SBKJC core potentials, after Huo and Kim (Chem. Phys. Lett. 319, 576). Ionisation from those cores is left out.", "on_G₀W₀'s_levels": "The same sum, on ωB97X-D3(BJ)'s orbitals in that basis, with their binding energies from PySCF's G₀W₀ (density-fitted, by analytic continuation), and with no level moved. Each estimates a band of the photoelectron spectrum, without spin–orbit coupling, though beyond about 20 eV a real band often breaks up into satellites. Levels that DFT puts deeper than 40 eV only keep DFT's energies, and are marked so. A level's make-up is Löwdin's, in the free atoms' orbitals.", "dipole_and_polarisability": "ωB97M-V without its VV10 term, in PySCF, with all electrons in x2c-TZVPPall and diffuse functions. The polarisability is the electronic part alone, from the dipole in small static fields."}, "checks_against_measurements": ["On 1 measured peak cross section of a transition metal's compound, BEB on Hartree–Fock's levels is off by 0.30 Å² (2.0%), but that is too few to judge. BEB on G₀W₀'s levels is off by 9.7%.", "The rates, and the cross sections away from the peak, aren't checked.", "On 23 measured first photoelectron bands of transition metals' compounds (mostly closed shells), G₀W₀ is off by a mean of 0.25 eV (2.6%) and at most 0.7 eV, which passes the limit of 5% that was set beforehand. Their deeper levels aren't checked.", "On 16 measured polarisabilities (of hydrides, halides, three metallocenes and OsO4), ωB97M-V is off by a mean of 0.31 Å³ (3.6%), which passes the limit of 6% that was set beforehand, as do its trends. It had no case like this one, so this counts as unchecked."], "vertical_ionisation_energy_eV": {"ωB97M-V": 7.63, "PBE0-D3(BJ)": 7.56, "r²SCAN-D4": 7.56, "B2GP-PLYP-D3(BJ)": 7.72}, "Hartree–Fock_orbitals_[binding_eV,kinetic_eV,electrons]": [[8.6, 37.3, 2], [9.5, 50.9, 2, "moved to the ionisation energy"], [10.2, 53.1, 2], [10.7, 45.7, 2], [11.0, 57.6, 2], [11.2, 43.3, 2], [14.3, 28.3, 4], [14.7, 31.8, 2], [14.9, 36.4, 4], [15.7, 34.1, 4], [17.0, 51.7, 4], [17.5, 49.7, 2], [19.9, 26.9, 2], [20.7, 36.2, 4], [21.5, 67.6, 2], [24.1, 33.2, 2], [26.8, 41.5, 4], [32.4, 38.9, 2], [40.4, 77.2, 2], [60.0, 59.7, 6], [87.4, 37.2, 2], [306.5, 436.0, 14], [561.5, 794.4, 2]], "BEB_cross_section_Å²": {"8 eV": 0.0654, "10 eV": 0.674, "12 eV": 1.78, "15 eV": 3.75, "20 eV": 7.98, "30 eV": 14.6, "50 eV": 20.2, "70 eV": 21.6, "100 eV": 21.3, "200 eV": 17.2, "500 eV": 10.3, "1000 eV": 6.28}, "its_peak": {"eV": 78, "Å²": 21.7}, "BEB_rate_coefficient_for_Maxwellian_electrons_m³_per_s": {"kT = 2 eV": {"value": 9.4e-16, "with_the_methods'_highest_and_lowest_ionisation_energies": [9.1e-16, 9.6e-16]}, "kT = 3 eV": {"value": 5.8e-15, "with_the_methods'_highest_and_lowest_ionisation_energies": [5.7e-15, 5.9e-15]}, "kT = 5 eV": {"value": 3.2e-14, "with_the_methods'_highest_and_lowest_ionisation_energies": [3.2e-14, 3.2e-14]}, "kT = 10 eV": {"value": 1.5e-13, "with_the_methods'_highest_and_lowest_ionisation_energies": [1.5e-13, 1.5e-13]}}, "on_G₀W₀'s_levels": {"G₀W₀_levels_[binding_eV,kinetic_eV,electrons,make-up]": [[7.8, 57.4, 2, "71% Ru 4d"], [7.9, 47.6, 2, "50% C 2p, 40% Ru 4d"], [8.3, 58.2, 2, "69% Ru 4d"], [9.3, 50.0, 2, "50% Ru 4d, 41% C 2p"], [10.2, 39.3, 2, "70% C 2p, 22% Ru 4d"], [10.6, 42.4, 2, "59% C 2p, 34% Ru 4d"], [13.3, 29.0, 4, "56% C 2p, 32% H 1s"], [13.6, 36.7, 6, "75% C 2p"], [14.1, 33.0, 2, "71% C 2p"], [14.5, 35.4, 2, "66% C 2p, 24% H 1s"], [15.0, 50.1, 2, "32% C 2p, 25% O 2p"], [15.0, 51.4, 4, "61% O 2p, 32% C 2p"], [18.0, 29.0, 2, "51% C 2p, 27% H 1s"], [18.2, 62.2, 2, "39% O 2p, 22% C 2s"], [18.5, 38.2, 4, "46% C 2p, 26% C 2s"], [21.1, 34.2, 2, "52% C 2s, 40% H 1s"], [23.1, 42.4, 4, "55% C 2s, 29% C 2p"], [27.4, 39.6, 2, "61% C 2s, 24% C 2p"], [33.8, 78.3, 2, "58% O 2s"], [52.9, 60.0, 6, "98% Ru 4p", "DFT's"], [76.4, 37.4, 2, "94% Ru 4s", "DFT's"], [280.5, 435.5, 14, "99% C 1s", "DFT's"], [524.5, 793.7, 2, "100% O 1s", "DFT's"]], "BEB_cross_section_Å²": {"8 eV": 0.0559, "10 eV": 1.05, "12 eV": 2.57, "15 eV": 5.21, "20 eV": 10.5, "30 eV": 18.1, "50 eV": 24.1, "70 eV": 25.4, "100 eV": 24.7, "200 eV": 19.7, "500 eV": 11.7, "1000 eV": 7.1}, "its_peak": {"eV": 74, "Å²": 25.4}, "BEB_rate_coefficient_for_Maxwellian_electrons_m³_per_s": {"kT = 2 eV": 1.3e-15, "kT = 3 eV": 8.1e-15, "kT = 5 eV": 4.2e-14, "kT = 10 eV": 1.9e-13}, "agreement": "Its first level, at 7.79 eV, is 2% above ωB97M-V's vertical ionisation energy without its spin–orbit shift. Its peak is 17% above that on Hartree–Fock's levels, and its rate at kT = 3 eV is 38% above theirs."}, "in_ωB97M-V": {"dipole_moment_D": 2.58, "mean_polarisability_Å³": 17.4}, "atoms_in_ωB97X-D3(BJ)_Å": "Ru 0.000 0.000 0.000; C 0.962 -0.303 1.964; C 0.015 0.779 2.097; C 0.399 1.841 1.252; C 1.539 1.389 0.501; C 1.914 0.086 0.985; H 0.953 -1.237 2.525; H -0.856 0.778 2.753; H -0.109 2.798 1.142; H 2.085 1.967 -0.245; H 2.765 -0.499 0.636; C 0.086 -1.854 -0.838; H 0.762 -2.573 -0.349; H 0.124 -1.995 -1.927; H -0.966 -2.100 -0.517; C -0.484 0.795 -1.628; O -0.706 1.377 -2.593", "run_times": ["ωB97X-D3(BJ) relaxations of a neutral species, with its vibrations, and its single points in four functionals and with spin–orbit coupling, and its ions at that structure, its Hartree–Fock orbitals and its dipole in small fields, in PySCF (17 atoms): 1,302 s on 8 vCPUs (AMD EPYC).", "ωB97X-D3(BJ) single points of a neutral and its cation, with the neutral's Hartree–Fock orbitals and G0W0 levels, in PySCF (17 atoms): 150 s on 8 vCPUs (AMD EPYC)."]}